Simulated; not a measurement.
{"formula": "GaRhSe3", "space_group": "Pnma", "property": "Bader charges", "method": {"name": "r²SCAN+rVV10, with Bader's analysis of the density", "program": "our DFT code", "known_error": "In our tests on over 100 crystals, our DFT code's and VASP's mean charges of an element differed by 0.01 e in the median, and by about 0.3 e at most, in perchlorates, where our DFT code's match a calculation with all the electrons."}, "notes": ["Sites are numbered by element in the order of the structure's list, and are given only where an element's atoms differ by 0.05 e or more.", "A Bader charge is not an oxidation state: in a salt it's usually smaller, and in an alloy it also counts how the atoms share the space.", "Our own script averages the atoms' charges, and gives any maximum of the density on a bond between two like atoms of a non-metal or metalloid to those atoms.", "The remaining notes are on the crystal's structure and ground state.", "The gap in r²SCAN+rVV10 is typically 20 to 30% too narrow, by our tests."], "structure": {"cell": {"a": 10.032, "b": 3.766, "c": 12.448}, "sites": [["Ga", "4c", 0.236, 0.25, 0.2031], ["Rh", "4c", 0.407, 0.25, 0.8916], ["Se", "4c", 0.2617, 0.25, 0.3938], ["Se", "4c", 0.4123, 0.25, 0.6867], ["Se", "4c", 0.4323, 0.25, 0.0902]], "relaxed_in": "r²SCAN+rVV10", "starting_structure": "a calculated one from the Alexandria database"}, "values": {"mean_charges_e": {"Ga": 1.05, "Rh": 0.37, "Se": -0.47}, "charges_of_unlike_sites_e": {"Se1": -0.43, "Se2": -0.59, "Se3": -0.4}, "mean_basin_volumes_Å3": {"Ga": 14.7, "Rh": 15.7, "Se": 28.6}}, "ground_state": {"method": "r²SCAN+rVV10", "program": "our DFT code", "energy_above_hull_meV_per_atom": 9, "magnetic_order": "none"}, "run_times": {"this_property": ["Our DFT code, r²SCAN+rVV10 single point with Bader charges (20 atoms, 84 k-points): 24 s on 16 vCPUs (AMD EPYC)."]}}